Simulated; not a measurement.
{"reaction": "Sn(SiH3)Cl3 → Sn(SiH3)Cl2 + Cl", "what": "Loss of Cl from trichloro(silyl)tin as a radical, in the gas", "ligands": {"SiH3": "silyl"}, "about": "Each species is calculated as one uncharged molecule in vacuum, in its lowest form found, whatever its form in a real solid, liquid or vapour. Molecules are chosen to fill series, and some have never been made.", "series": ["Loss of Cl from M(SiH3)Cl3 as a radical, in the gas", "Loss of X from Sn(SiH3)X3 as a radical, in the gas", "Loss of Cl from SnCl3Z as a radical, in the gas"], "method": {"program": "The DFT code, in Gaussian basis sets, with all electrons and scalar relativity (X2C).", "structures": "Shapes, conformers and spins were searched with the learned potential OrbMol-v2. The lowest few of each spin were then relaxed in PBE0-D3(BJ), which also gave the harmonic vibrations. That used x2c-TZVPPall on C and H, and the energies' basis on other atoms.", "energies": "Single points on those structures, each with a search for lower electronic states, in x2c-TZVPPall (quadruple zeta from K on) with added diffuse functions, and with no counterpoise correction. Open shells are unrestricted, and so is a singlet where that lowers it. Each species has the spin that is lowest in ωB97M-V, which is the main method. ωB97M(2) is a double hybrid.", "CCSD(T)": "On restricted Hartree–Fock orbitals, in x2c-TZVPPall, plus MP2's change on going to x2c-QZVPPall with added diffuse functions. Hf to Hg instead have cc-pwCVTZ-PP and cc-pwCVQZ-PP, with core potentials. The valence is correlated, with any shells just under it, and the rest is frozen. It isn't extrapolated to a complete basis.", "thermal_terms": "An ideal gas at 1 bar, of rigid rotors with PBE0-D3(BJ)'s unscaled harmonic vibrations. The entropy of modes under about 100 cm⁻¹ is damped by Grimme's formula. Only one conformer counts, so entropies and free energies of floppy molecules are rough. All the methods share these terms, and the spin–orbit shift.", "charges_and_bond_orders": "Intrinsic charges and spin populations come from the DFT code's own form of intrinsic atomic orbitals, and bond orders are Wiberg–Mayer indices in similar orbitals.", "spin_orbit_coupling": "Its shift is that of self-consistent two-component PBE0, in a triple-zeta basis with spin–orbit core potentials on heavy atoms. A light degenerate radical has its first-order lowering instead, and a free F, Cl or Br atom has its hydride's shift plus that lowering (an atom's from the DFT code's built-in PBE atom)."}, "check_against_measurements": "On 36 measured main-group bond enthalpies (nearly all to H, halogens or alkyls, and none of them to Ga or In), ωB97M-V is off by a mean of 10 kJ/mol (3.1%), and passes the marks that were set beforehand. Its changes between like molecules are 18% off, and 40 of the 40 clear ones have the right sign. The other methods' mean errors are PBE0-D3(BJ) 4.7% on 39, r²SCAN-D4 5.4% on 39, ωB97M(2) 3.3%, CCSD(T) 3.3% on 38. Cases that the two ωB97M functionals were probably fitted to don't count for those.", "check_of_the_search": "Of 139 random reactions that were searched again, with 2.5 times the effort and other random starts, 0 of 263 species and 2 of 32 saddles came out over 4 kJ/mol lower. The largest fall in a barrier was 41 kJ/mol (13%). The reaction enthalpies moved by a mean of 0.1 kJ/mol (0.04%). That leaves out 1 whose repeat hadn't ended.", "products_less_reactants": {"enthalpy_at_298_K_kJ_per_mol": {"ωB97M-V": 363.3, "PBE0-D3(BJ)": 356.0, "r²SCAN-D4": 354.6, "ωB97M(2)": 365.7, "CCSD(T)": 357.9}, "agreement": "The 5 values agree on its sign. They span 11 kJ/mol, or 3% of ωB97M-V's.", "its_parts_kJ_per_mol": {"ωB97M-V electronic energy": 370.3, "spin–orbit shift": -3.9, "PBE0-D3(BJ) zero-point energy": -5.2, "heating to 298 K": 2.2}, "PBE0-D3(BJ)_entropy_at_298_K_J_per_mol_K": 148, "ωB97M-V_Gibbs_energy_at_1_bar_kJ_per_mol": {"298 K": 319, "500 K": 289, "700 K": 258}, "D3(BJ)_dispersion's_part_of_PBE0's_value_kJ_per_mol": 6.5}, "the_broken_bond_in_PBE0-D3(BJ)": {"ligand": "Cl", "distances_Å": {"Sn–Cl": 2.318}, "bond_order": 0.83, "relaxed_force_constant_N_per_m": 223, "ligand's_intrinsic_charge_e": -0.37, "ligand's_Bader_charge_e": -0.56, "electronic_energy_to_part_the_unrelaxed_fragments_kJ_per_mol": 370, "their_relaxation_afterwards_kJ_per_mol": {"the rest": -9, "the ligand": 0}}, "ceilings_on_the_rate": {"method": "A rough ceiling, as no path was searched: the equilibrium constant, times the rate at which the two products would rejoin if every collision of hard spheres 5 Å across did so, and at most kT/h. A barrier to rejoining, a change of spin or the need to line up makes the real rate lower, perhaps by powers of ten. It's the forward rate alone, in the high-pressure limit, so a small molecule at a reactor's pressure can be far slower, and a surface far faster. The rates aren't checked against measurements, and an error of 10 kJ/mol changes one 8-fold at 300 °C. The methods share their entropies, whose error can be tenfold too, and isn't in the spread.", "200 °C": {"log10_of_the_rate_per_s": {"ωB97M-V": -22.5, "PBE0-D3(BJ)": -21.7, "r²SCAN-D4": -21.5, "ωB97M(2)": -22.7, "CCSD(T)": -21.9}, "spread_across_methods_in_powers_of_ten": 1.2, "in_ωB97M-V": {"set_by": "the products' parting", "ΔH_kJ_per_mol": 363, "log10_of_the_prefactor_of_exp(−ΔH/RT)_per_s": 17.6}}, "300 °C": {"log10_of_the_rate_per_s": {"ωB97M-V": -15.5, "PBE0-D3(BJ)": -14.8, "r²SCAN-D4": -14.7, "ωB97M(2)": -15.7, "CCSD(T)": -15.0}, "spread_across_methods_in_powers_of_ten": 1.0, "in_ωB97M-V": {"set_by": "the products' parting", "ΔH_kJ_per_mol": 363, "log10_of_the_prefactor_of_exp(−ΔH/RT)_per_s": 17.6}}, "400 °C": {"log10_of_the_rate_per_s": {"ωB97M-V": -10.6, "PBE0-D3(BJ)": -10.0, "r²SCAN-D4": -9.9, "ωB97M(2)": -10.8, "CCSD(T)": -10.2}, "spread_across_methods_in_powers_of_ten": 0.9, "in_ωB97M-V": {"set_by": "the products' parting", "ΔH_kJ_per_mol": 363, "log10_of_the_prefactor_of_exp(−ΔH/RT)_per_s": 17.6}}}, "species": [{"species": "Sn(SiH3)Cl3", "name": "trichloro(silyl)tin", "formula": "H3Cl3SiSn", "spin": "singlet", "starts_relaxed": {"by the learned potential": 16, "by DFT, until clearly higher": 4}, "in_PBE0-D3(BJ)": {"bonds_to_the_centre": [{"ligand": "SiH3", "count": 1, "distances_Å": {"Sn–Si": 2.567}, "bond_order": 0.88, "relaxed_force_constant_N_per_m": 136, "ligand's_intrinsic_charge_e": 0.06}, {"ligand": "Cl", "count": 3, "distances_Å": {"Sn–Cl": 2.318}, "bond_order": 0.83, "relaxed_force_constant_N_per_m": 223, "ligand's_intrinsic_charge_e": -0.37}], "angles_degrees": {"Cl–Sn–Cl": [106], "Cl–Sn–Si": [113]}, "centre's_charge_e": {"intrinsic": 1.04, "Bader": 1.49}, "dipole_moment_D": 3.95, "highest_filled_level_eV": -8.69, "orbital_gap_eV": 6.48, "zero_point_energy_kJ_per_mol": 74.1, "entropy_at_298_K_J_per_mol_K": 403, "strongest_harmonic_infrared_bands_[cm⁻¹,km/mol]": [[378, 174], [826, 325], [927, 71], [2236, 33], [2264, 76]], "atoms_Å": "Sn 0.000 0.000 0.000; Si -0.374 -2.125 -1.390; H -1.552 -2.816 -0.821; H -0.612 -1.689 -2.784; H 0.855 -2.941 -1.270; Cl -1.816 1.441 -0.038; Cl 0.410 -0.433 2.240; Cl 1.808 1.247 -0.742"}}, {"species": "Sn(SiH3)Cl2", "name": "dichloro(silyl)tin", "formula": "H3Cl2SiSn", "spin": "doublet", "⟨S²⟩_in_ωB97M-V": 0.755, "starts_relaxed": {"by the learned potential": 24, "by DFT, until clearly higher": 4}, "in_PBE0-D3(BJ)": {"bonds_to_the_centre": [{"ligand": "SiH3", "count": 1, "distances_Å": {"Sn–Si": 2.638}, "bond_order": 0.88, "relaxed_force_constant_N_per_m": 93, "ligand's_intrinsic_charge_e": 0.06}, {"ligand": "Cl", "count": 2, "distances_Å": {"Sn–Cl": 2.354}, "bond_order": 0.87, "relaxed_force_constant_N_per_m": 195, "ligand's_intrinsic_charge_e": -0.38}], "angles_degrees": {"Cl–Sn–Cl": [104], "Cl–Sn–Si": [105]}, "centre's_charge_e": {"intrinsic": 0.71, "Bader": 1.07}, "centre's_intrinsic_spin_population": 0.61, "dipole_moment_D": 3.59, "highest_filled_level_eV": -6.72, "orbital_gap_eV": 2.56, "zero_point_energy_kJ_per_mol": 68.9, "entropy_at_298_K_J_per_mol_K": 386, "strongest_harmonic_infrared_bands_[cm⁻¹,km/mol]": [[352, 128], [804, 365], [925, 74], [2219, 40], [2251, 94]], "atoms_Å": "Sn 0.000 0.000 0.000; Si -1.564 0.723 1.998; H -0.701 1.055 3.157; H -2.342 1.898 1.540; H -2.454 -0.425 2.289; Cl 1.513 1.781 -0.280; Cl 1.340 -1.729 0.868"}}, {"species": "Cl", "name": "chlorine atom", "formula": "Cl", "smiles": "[Cl]", "spin": "doublet", "⟨S²⟩_in_ωB97M-V": 0.752}], "run_times": ["search over shapes, conformers and spins, with the learned potential OrbMol-v2, 2 runs (7 to 8 atoms): 30 to 31 s each on 4 vCPUs (AMD EPYC).", "PBE0-D3(BJ) relaxations and vibrations, in the DFT code, 3 runs (1 to 8 atoms): 5 to 520 s each on 4 vCPUs (AMD EPYC, Intel Xeon).", "single points in four functionals, with PBE0's charges and bond orders, in the DFT code, 3 runs (1 to 8 atoms): 7 to 95 s each on 4 vCPUs (AMD EPYC, Intel Xeon).", "PBE0 single points without and with spin–orbit coupling, in the DFT code, 3 runs (2 to 8 atoms): 3 to 26 s each on 4 vCPUs (AMD EPYC).", "CCSD(T) in a triple-zeta basis, and MP2 in a quadruple-zeta one, in the DFT code (8 atoms): 49 s on 16 vCPUs (AMD EPYC).", "CCSD(T) in a triple-zeta basis, and MP2 in a quadruple-zeta one, in the DFT code (7 atoms): 125 s on 8 vCPUs (AMD EPYC).", "CCSD(T) in a triple-zeta basis, and MP2 in a quadruple-zeta one, in the DFT code (1 atoms): 4 s on 4 vCPUs (AMD EPYC).", "PBE0-D3(BJ) single points of the two unrelaxed fragments, in the DFT code (7 atoms): 8 s on 4 vCPUs (AMD EPYC)."]}